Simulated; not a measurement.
{"formula": "Ba2Au3GaGe4", "space_group": "P-4m2", "property": "Mössbauer parameters", "of": {"nucleus": "197Au"}, "method": {"name": "r²SCAN", "program": "dft", "known_error": "Those of linear gold(I) were 11 to 38% too small, and those of square-planar gold(III) up to 1.9 mm/s off, most of all where the measured one is near zero."}, "notes": ["Spin–orbit coupling is left out, which can move the gradients at and beside Au. In our tests it moved some heavy elements' by next to nothing, and Bi's in Bi₂Se₃ by over half.", "The line was fitted to shifts from −1.47 to +2.45 mm/s, so one outside that range may be further off."], "structure": {"cell": {"a": 4.615, "c": 10.651}, "sites": [["Ba", "2g", 0, 0.5, 0.2497], ["Au", "1a", 0, 0, 0], ["Au", "2g", 0, 0.5, 0.6229], ["Ga", "1b", 0.5, 0.5, 0], ["Ge", "1c", 0.5, 0.5, 0.5], ["Ge", "1d", 0, 0, 0.5], ["Ge", "2g", 0, 0.5, 0.8699]], "relaxed_in": "r²SCAN", "starting_structure": "a calculated one from the Alexandria database"}, "values": {"sites": {"Au1": {"isomer_shift_mm_per_s": null, "quadrupole_splitting_mm_per_s": -0.99, "Vzz_1e21_V_per_m2": -9.37, "asymmetry": 0, "Vzz_axis": "along c"}, "Au2": {"isomer_shift_mm_per_s": null, "quadrupole_splitting_mm_per_s": -0.46, "Vzz_1e21_V_per_m2": -4.33, "asymmetry": 0.02, "Vzz_axis": "along c (towards a neighbouring Ge)"}}}, "ground_state": {"method": "r²SCAN", "program": "dft", "energy_above_hull_meV_per_atom": 16, "magnetic_order": "none"}, "notes_on_the_results": {"notes": ["The parameters are for atoms at rest. Velocities are for the γ ray of 77.3 keV. The splitting has the sign of eQVzz, for the ground level's tabulated quadrupole moment Q of +547 mb (Stone, IAEA, INDC(NDS)-0833, 2021). A site's number counts its element's sites in the structure's order.", "At Au1 the isomer shift comes out as +2.86 mm/s.", "At Au2 the isomer shift comes out as +3.55 mm/s.", "By Löwdin's projections in the DFT code, Au1's d orbitals hold 9.60 electrons, and dxy + dx²−y² − (dxz + dyz)/2 − dz² is −0.01, with z along the axis of Vzz; Au2's d orbitals hold 9.53 electrons, and dxy + dx²−y² − (dxz + dyz)/2 − dz² is −0.02, with z along the axis of Vzz. These counts move charge from anions to cations, so they compare only between sites with like neighbours, and to about 0.03 electron. A positive imbalance makes Vzz more positive, but uneven p orbitals, which aren't counted, often outweigh it.", "The isomer shift is against a source in Pt, from the density at the nucleus by a straight line that is fitted to the measured shifts of 12 sites. It misses those by nearly a fifth of their range, so the shift isn't given as a value."]}, "run_times": {"this_property": ["r²SCAN single point with electric field gradients (10 atoms, 1,690 k-points): 2.1 min on 4 vCPUs (Intel Xeon).", "r²SCAN single point with electric field gradients on a coarser k-mesh as a check (10 atoms, 784 k-points): 55 s on 4 vCPUs (Intel Xeon).", "r²SCAN single point (10 atoms, 384 k-points): 47 s on 4 vCPUs (AMD EPYC).", "Together these used 15 vCPU-minutes."]}}